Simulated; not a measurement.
{"formula": "Ag2MgFeF7", "space_group": "Imma", "property": "band gap and magnetic moments under pressure", "method": {"name": "r²SCAN+U (U = 2.5 eV on Fe), from cells of slightly less and more volume with the shape and atoms relaxed, at 0 K", "program": "dft", "known_error": "In our tests of r²SCAN on nine mostly stiff crystals without moments, the gap's dE/d ln V was on average 1.0 eV from the measured one and its dE/dP 7 meV per GPa, though a soft crystal's error per GPa can be many times that, and those tests say nothing of a magnet's slopes."}, "notes": ["The remaining notes are on the crystal's structure and ground state.", "In our tests on five chlorides and bromides, the gap in r²SCAN with a U was up to 1.5 eV too narrow. We have tested no fluoride, whose gap may be several eV too narrow.", "r²SCAN+U can choose the wrong magnetic order, or give one to a crystal that really has none."], "structure": {"cell": {"a": 7.309, "b": 10.3, "c": 7.69}, "sites": [["Ag", "4a", 0, 0, 0], ["Ag", "4c", 0.25, 0.25, 0.25], ["Mg", "4d", 0.25, 0.25, 0.75], ["Fe", "4b", 0, 0, 0.5], ["F", "4e", 0, 0.25, 0.8387], ["F", "8h", 0, 0.0943, 0.2784], ["F", "16j", 0.1928, 0.1155, 0.5734]], "relaxed_in": "r²SCAN+U (U = 2.5 eV on Fe)", "starting_structure": "a guess, made by putting other elements into another crystal's structure, and relaxing or resizing it with learned potentials"}, "values": {"gap_slope_with_pressure_meV_per_GPa": -47.6, "gap_slope_with_log_volume_eV": 3.78, "least_direct_gap_slope_with_log_volume_eV": 4.08, "log_moment_slope_with_log_volume": 0.02, "hydrostatic_bulk_modulus_GPa": 79.4}, "ground_state": {"method": "r²SCAN+U", "program": "dft", "energy_above_hull_meV_per_atom": 2, "band_gap_eV": 2.04, "magnetic_order": "antiferromagnetic"}, "notes_on_the_results": {"notes": ["With 2% less and more volume (steps of 0.02 in ln V), and the shape and atoms relaxed, in the same magnetic order, the pressure changes by +1.67 and −1.51 GPa, which is a bulk modulus of 79.4 GPa. Each 1% of volume changes a by 0.23%, b by 0.28% and c by 0.48%.", "The r²SCAN+U gap changes by −75 meV when squeezed and by +76 meV when stretched, so dE/d ln V is 3.78 eV and dE/dP is −47.6 meV per GPa.", "The least direct gap changes by −81 meV when squeezed and by +82 meV when stretched, so its dE/d ln V is 4.08 eV and its dE/dP is −51.3 meV per GPa.", "The integral of the spin density's size, which is 0.46 μB per atom, changes by −0.05% when squeezed and by +0.04% when stretched, so d ln m/d ln V is 0.02."]}, "run_times": {"this_property": ["r²SCAN+U relaxation in a fixed cell, 6 runs (22 atoms, 5×5×5 k-mesh, spin-polarised): from 26 s (2 steps) to 39 s (4 steps) on 16 vCPUs (AMD EPYC), summing to 3.3 min.", "r²SCAN+U single point with band energies, 3 runs (22 atoms, 5×5×5 k-mesh, bands at 25 k-points, spin-polarised): 17 to 19 s each on 16 vCPUs (AMD EPYC), summing to 53 s.", "Together these used 67 vCPU-minutes."]}}